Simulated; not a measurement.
{"formula": "Sr6V9O2S22", "space_group": "P-1", "property": "orbital make-up of the electronic states", "method": {"name": "r²SCAN, with Löwdin's projections of the states", "program": "our DFT code", "known_error": "In our tests on 61 crystals, our DFT code and VASP agreed within 0.05 eV on a centre and 1 point on a share nine times in ten, but another choice of orbitals often changes a share by 10 to 60% of itself, and typically moves a centre by 0.1 eV, or by 0.3 for an early metal's d and 0.7 for a metal's p."}, "notes": ["Our DFT code projects the states on free atoms' orbitals, made orthogonal by Löwdin's method, and our own script averages over energy, so counts and shares are approximate.", "A shell's centre is the mean energy of the middle 80% of its filled states, over all its element's atoms, and its marks are the means around their 10% and 90% points. Its count includes its share of the bonds, so a formally empty shell has one too.", "What a shell has below the lowest energy that is counted, as in the 2s bands of N, O and F, is left out, so its count can be short.", "Energies are from the valence-band top, and states are counted down to −12 eV. A shell may have gaps between its marks, so its centre is a mean and needn't be a level. Weight in a distant band can pull a mark far out, and the centre too.", "The shares of the highest filled and the lowest empty state are means over any states that are degenerate with them. Those within 0.3 eV can differ, since a flatter band nearby can outweigh that state.", "The rest of the states lies in shells that aren't named, such as most elements' outer s, or in no orbital, as between the atoms. Most metals' empty p shells aren't projected on, so their neighbours' counts and shares take in part of that weight.", "The empty d shell of Sr is projected on for the shares, and not for the counts.", "The d shell of Sr is wide enough to take in part of the neighbours' states, so its weight in the filled states can be too high.", "The remaining notes are on the crystal's structure and ground state.", "r²SCAN can choose the wrong magnetic order, or give one to a crystal that really has none."], "caution": "The crystal's structure or ground state is in some doubt; see the notes after the results.", "values": {"filled_shells": {"V 3d": {"electrons_per_atom": 3.5, "centre_eV": -2.63, "lower_mark_eV": -5.0, "upper_mark_eV": -0.3}, "O 2p": {"electrons_per_atom": 4.9, "centre_eV": -4.93, "lower_mark_eV": -5.3, "upper_mark_eV": -3.0}, "S 3p": {"electrons_per_atom": 4.7, "centre_eV": -3.14, "lower_mark_eV": -4.9, "upper_mark_eV": -1.3}}, "shares_within_0.3_eV_of_the_valence_band_top_percent": {"V 3d": 75, "S 3p": 22, "Sr 4d": 1, "the rest": 2}, "shares_within_0.3_eV_of_the_conduction_band_bottom_percent": {"V 3d": 81, "S 3p": 17, "Sr 4d": 1, "the rest": 2}, "shares_of_the_highest_filled_state_percent": {"V 3d": 71, "S 3p": 26, "Sr 4d": 1, "the rest": 2}, "shares_of_the_lowest_empty_state_percent": {"V 3d": 89, "S 3p": 9, "the rest": 1}, "other_spins_edge_below_the_valence_band_top_eV": 0.27, "other_spins_edge_above_the_conduction_band_bottom_eV": 0.41, "top_and_bottom_have_opposite_spins": false}, "structure": {"cell": {"a": 8.935, "b": 12.647, "c": 15.491, "alpha": 78.9, "beta": 89.97, "gamma": 69.87}, "sites": [["Sr", "2i", 0.0202, 0.1617, 0.2958], ["Sr", "2i", 0.0981, 0.1687, 0.0125], ["Sr", "2i", 0.1296, 0.1713, 0.6198], ["Sr", "2i", 0.3672, 0.8429, 0.8812], ["Sr", "2i", 0.4095, 0.8309, 0.498], ["Sr", "2i", 0.4645, 0.8312, 0.2032], ["V", "2i", 0.0182, 0.9584, 0.1715], ["V", "2i", 0.0542, 0.5033, 0.6087], ["V", "2i", 0.1022, 0.4994, 0.8085], ["V", "2i", 0.1996, 0.4955, 0.0391], ["V", "2i", 0.2391, 0.4991, 0.2427], ["V", "2i", 0.3258, 0.5009, 0.4766], ["V", "2i", 0.3737, 0.5046, 0.6762], ["V", "2i", 0.4631, 0.4985, 0.9048], ["V", "2i", 0.4792, 0.0347, 0.3273], ["O", "2i", 0.0548, 0.895, 0.8501], ["O", "2i", 0.4488, 0.1112, 0.6493], ["S", "2i", 0.0168, 0.3921, 0.0787], ["S", "2i", 0.046, 0.9093, 0.5132], ["S", "2i", 0.05, 0.6209, 0.1353], ["S", "2i", 0.0981, 0.3747, 0.296], ["S", "2i", 0.122, 0.6055, 0.3548], ["S", "2i", 0.1479, 0.8998, 0.2984], ["S", "2i", 0.1621, 0.3848, 0.5053], ["S", "2i", 0.1722, 0.9029, 0.0699], ["S", "2i", 0.1799, 0.1012, 0.8269], ["S", "2i", 0.1867, 0.6345, 0.5638], ["S", "2i", 0.2387, 0.3714, 0.7193], ["S", "2i", 0.2631, 0.6181, 0.7821], ["S", "2i", 0.3039, 0.3813, 0.932], ["S", "2i", 0.3203, 0.907, 0.6751], ["S", "2i", 0.3256, 0.0933, 0.4281], ["S", "2i", 0.329, 0.6293, 0.9931], ["S", "2i", 0.3472, 0.0931, 0.2004], ["S", "2i", 0.3875, 0.3751, 0.1507], ["S", "2i", 0.4176, 0.6052, 0.2075], ["S", "2i", 0.4468, 0.3927, 0.3654], ["S", "2i", 0.4548, 0.0909, 0.9848], ["S", "2i", 0.4743, 0.6228, 0.4165]], "relaxed_in": "r²SCAN", "starting_structure": "a measured one from the Crystallography Open Database"}, "ground_state": {"method": "r²SCAN", "program": "our DFT code", "energy_above_hull_meV_per_atom": 0, "magnetic_order": "ferromagnetic", "kind_of_order_is_decided_in_this_method": false}, "notes_on_the_results": {"notes": ["The remaining notes are on the crystal's structure and ground state.", "The crystal's relaxation began in space group R-3 with 39 atoms in the primitive cell, and didn't keep that symmetry.", "The magnetic order is undecided, since an order that lay near or below parallel spins in rougher runs has no final run on this structure.", "Without a U, the gap in r²SCAN of a compound with moments on an open d shell can be several times too narrow."]}, "run_times": {"this_property": ["Our DFT code, r²SCAN single point with density of states, 2 runs (156 atoms, 3×3×3 k-mesh, 80-point k-mesh for the density of states, spin-polarised): 56 min to 2.9 h each on 32 vCPUs.", "Of these, the runs added for the analysis of the shells (methods run: r²SCAN) used 30 vCPU-hours.", "Of these, the runs added for the analysis of the band edges (methods run: r²SCAN) used 92 vCPU-hours.", "A calculation may also rest on runs that weren't added for it."]}}